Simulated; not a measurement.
{"formula": "Ca2Ir3ZnSi4", "space_group": "P-4m2", "property": "Bader charges", "method": {"name": "r²SCAN, with Bader's analysis of the density", "program": "our DFT code", "known_error": "In our tests on over 100 crystals, our DFT code's and VASP's mean charges of an element differed by 0.01 e in the median, and by about 0.3 e at most, in perchlorates, where our DFT code's match a calculation with all the electrons."}, "notes": ["Sites are numbered by element in the order of the structure's list, and are given only where an element's atoms differ by 0.05 e or more.", "A Bader charge is not an oxidation state: in a salt it's usually smaller, and in an alloy it also counts how the atoms share the space.", "Our own script averages the atoms' charges, and gives any maximum of the density on a bond between two like atoms of a non-metal or metalloid to those atoms.", "Electrons between the atoms, as in an electride, count as an atom's unless the density has a maximum there.", "The values leave out spin–orbit coupling."], "values": {"mean_charges_e": {"Ca": 1.41, "Ir": -2.06, "Zn": 0.2, "Si": 0.79}, "charges_of_unlike_sites_e": {"Ir1": -1.55, "Ir2": -2.32, "Si1": 1.31, "Si2": 1.26, "Si3": 0.29}, "mean_basin_volumes_Å3": {"Ca": 12.6, "Ir": 26.0, "Zn": 13.7, "Si": 13.0}}, "structure": {"cell": {"a": 4.076, "c": 10.175}, "sites": [["Ca", "2g", 0, 0.5, 0.2528], ["Ir", "1a", 0, 0, 0], ["Ir", "2g", 0, 0.5, 0.6262], ["Zn", "1b", 0.5, 0.5, 0], ["Si", "1c", 0.5, 0.5, 0.5], ["Si", "1d", 0, 0, 0.5], ["Si", "2g", 0, 0.5, 0.8631]], "relaxed_in": "r²SCAN", "starting_structure": "a calculated one from the Alexandria database"}, "ground_state": {"method": "r²SCAN", "program": "our DFT code", "energy_above_hull_meV_per_atom": 94, "magnetic_order": "none"}, "run_times": {"this_property": ["Our DFT code, r²SCAN single point with Bader charges (10 atoms, 576 k-points): 55 s on 4 vCPUs (AMD EPYC)."]}}